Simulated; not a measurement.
{"formula": "Y2Mg3UN6", "space_group": "C2/m", "property": "spin–orbit splittings at the band edges", "method": {"name": "r²SCAN with spin–orbit coupling", "program": "dft", "known_error": "In our tests on 11 semiconductors with no atom heavier than tellurium, r²SCAN's split-off energies were typically 5% under the measured ones (in Carrier and Wei, arXiv:cond-mat/0403409), while its gaps are usually too narrow, and its spin splittings have had only one test against measurement (Sakano et al., arXiv:1205.3005)."}, "notes": ["The bands, and so the gap, were made self-consistent with spin–orbit coupling, with no atom moved.", "The crystal has an inversion, which with time reversal keeps every level twofold, so no band's spins are split.", "Coordinates of k are in the reciprocal axes of the conventional cell.", "The remaining notes are on the crystal's structure and ground state.", "In our tests against measurement, r²SCAN bound U₂N₃ too strongly, by 0.12 to 0.15 eV per atom, though it had UN's formation energy right.", "The gap in r²SCAN is typically 20 to 30% too narrow, by our tests.", "With spin–orbit coupling a gap in r²SCAN is usually too narrow, so it needn't be nearer the real one than the gap without."], "values": {"r²SCAN_gap_without_the_coupling_eV": 1.45, "r²SCAN_gap_with_the_coupling_eV": 1.32, "valence_top_at": "zone-boundary point k = (0, 1, 0.5)", "conduction_bottom_at": "zone-boundary point k = (0, 1, 0.5)", "valence_spin_splitting_meV": 0, "valence_spin_splitting_coefficient_α_eV_Å": 0, "conduction_spin_splitting_meV": 0, "conduction_spin_splitting_coefficient_α_eV_Å": 0}, "structure": {"cell": {"a": 5.832, "b": 10.129, "c": 5.548, "beta": 110.43}, "sites": [["Y", "4g", 0, 0.1672, 0], ["Mg", "2c", 0, 0, 0.5], ["Mg", "4h", 0, 0.3376, 0.5], ["U", "2b", 0, 0.5, 0], ["N", "4i", 0.2679, 0, 0.235], ["N", "8j", 0.2373, 0.3438, 0.2452]], "relaxed_in": "r²SCAN", "starting_structure": "a calculated one from the Alexandria database"}, "ground_state": {"method": "r²SCAN", "program": "dft", "energy_above_hull_meV_per_atom": 77, "magnetic_order": "none"}, "notes_on_the_results": {"notes": ["Without the coupling, neither edge is a threefold level that lies clear of the other bands, so no split-off energy is given."]}, "run_times": {"this_property": ["r²SCAN+SOC single point with band energies (12 atoms, 4×4×4 k-mesh, with a search for the band edges over many further k-points): 12 s on 16 vCPUs (Intel Xeon)."]}}